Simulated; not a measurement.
{"formula": "Mg2SnBi", "space_group": "P1", "property": "optical response and colour of a metal", "method": {"name": "r²SCAN+rVV10", "program": "dft", "known_error": "In our tests on 21 metals, its reflectance near 633 nm missed the measured one by 4 percentage points in the median, but by 19 to 28 in copper, TiN and AuAl₂, and in an earlier test by 38 in VN."}, "notes": ["The spectrum is that of independent particles, without local fields or spin–orbit coupling. The free electrons' damping isn't calculated, but taken as 0.1 eV. The transitions between bands are smeared by 0.1 eV, and their lifetimes, which would smooth peaks and dips, are left out.", "A reflectance is a flat surface's at normal incidence, and the colour is that of its mirror reflection in daylight. They and ε are means over polarisations. The film is free-standing and has that mean ε, and the sunlight is AM1.5G. The sphere is far smaller than the wavelength, and a value for a range is a mean over photon energy."], "values": {"unscreened_plasma_energy_of_free_electrons_eV": null, "polarisation_of_plasmon_and_onset": "none, as they are those of the mean ε", "lowest_plasmon_eV": null, "interband_onset_eV": null, "reflectance_percent": {"450 nm": 57, "550 nm": 53, "633 nm": 52, "650 nm": 52}, "permittivity_at_633_nm": {"ε1": 12, "ε2": 20}, "interband_ε2": {"0.5 eV": 1.1, "0.75 eV": 4.3, "1 eV": 11, "1.25 eV": 28, "1.5 eV": 28, "2 eV": 20, "3 eV": 22, "5 eV": 5.8}, "colour_CIELAB": {"L*": 78, "a*": 1, "b*": -3, "C*": 4}, "sunlight_absorbed_by_an_opaque_piece_percent": 48, "daylight_through_a_10_nm_film_percent": 20, "width_of_hyperbolic_range_eV": 0.0, "absorption_of_a_small_sphere_in_water_um2_per_um3": {"400 to 700 nm": 8.8, "700 to 1350 nm": 2.2}, "mean_interband_ε2_from_800_to_2500_nm": 15}, "structure": {"cell": {"a": 4.613, "b": 5.481, "c": 9.361, "alpha": 83.04, "beta": 77.5, "gamma": 82.68}, "sites": [["Mg", "1a", 0, 0, 0], ["Mg", "1a", 0.1602, 0.4349, 0.1949], ["Mg", "1a", 0.351, 0.4854, 0.7923], ["Mg", "1a", 0.7058, 0.7362, 0.4553], ["Sn", "1a", 0.3484, 0.0064, 0.6932], ["Sn", "1a", 0.8993, 0.2218, 0.5286], ["Bi", "1a", 0.2682, 0.9136, 0.272], ["Bi", "1a", 0.7478, 0.5288, 0.9941]], "relaxed_in": "r²SCAN+rVV10", "starting_structure": "a calculated one from the Alexandria database"}, "ground_state": {"method": "r²SCAN+rVV10", "program": "dft", "energy_above_hull_meV_per_atom": 93, "magnetic_order": "none"}, "notes_on_the_results": {"notes": ["In this method it is a semimetal, whose few free carriers depend on how the Fermi level is smeared. Their plasma energy comes out about 1.0 eV (1.4 at 52° from c, 0.8 at 37° from b and 0.7 at 28° from a), which is too rough to count as a value, and the plasmon gets none either.", "Up to 8 eV, the mean ε₂ of the transitions between bands has local peaks of 34 at 1.4 eV and 25 at 2.7 eV. It is already over 1 at 0.3 eV, the lowest energy that is looked at, so no onset is given.", "At 633 nm, by axis, ε is −6.2 + 29i at 52° from b, 20 + 15i at 33° from a and 22 + 16i at 38° from b. Depending on the polarisation, the reflectance runs from 46 to 63%, a contrast of 17 points.", "The absorption of a small sphere of it in water has no strong, clear peak between 0.5 and 5 eV, but rises to 80 μm² per μm³ by 5 eV. The sphere's plasmon needs ε₁ near −3.5 and a small ε₂.", "From 1.47 eV to 3.30 eV, ε₁ is negative for one polarisation and positive for another. But to count as hyperbolic it has to be larger in size than ε₂ in both, and no such range is 0.05 eV wide. Within that stretch it comes nearest at 2.76 eV, where ε is −6.4 + 20i at 50° from c and 10 + 30i at 40° from c."]}, "run_times": {"this_property": ["r²SCAN+rVV10 single point with independent-particle optics (8 atoms, 280 k-points, 140-point k-mesh for the optics, 113 bands, k·p interpolation between the k-points): 57 s on 16 vCPUs (AMD EPYC)."]}}